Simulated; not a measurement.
{"formula": "In(SeO3)(OH)", "space_group": "P-1", "property": "point defect", "of": {"defect": "S on O's site", "site": ["O", "2i", 0.151, 0.5647, 0.3056]}, "method": {"name": "r²SCAN supercell at one k-point, searched from several starting structures in PBEsol, corrected for its size, and set against HSE06's band edges", "program": "VASP 6.6.1, with our DFT code for the band edges and the permittivity, and pydefect 0.10.1 for the correction"}, "notes": ["An electron that might trap itself beside it wasn't sought. Only the nearest neighbours are listed, so longer bonds may be left out.", "The remaining notes are on the crystal's structure and ground state.", "The gap in r²SCAN is typically 20 to 30% too narrow, by our tests."], "caution": "Some of these results are doubtful; see the notes after them.", "structure": {"cell": {"a": 5.686, "b": 8.051, "c": 8.171, "alpha": 87.96, "beta": 79.69, "gamma": 83.1}, "sites": [["In", "2i", 0.1075, 0.0211, 0.1857], ["In", "2i", 0.308, 0.6853, 0.4862], ["H", "2i", 0.1564, 0.2393, 0.3918], ["H", "2i", 0.4873, 0.0792, 0.6972], ["Se", "2i", 0.102, 0.3596, 0.765], ["Se", "2i", 0.4285, 0.7297, 0.8817], ["O", "2i", 0.0082, 0.2146, 0.3598], ["O", "2i", 0.1432, 0.1565, 0.7074], ["O", "2i", 0.151, 0.5647, 0.3056], ["O", "2i", 0.1677, 0.8656, 0.959], ["O", "2i", 0.3269, 0.4367, 0.615], ["O", "2i", 0.3549, 0.8826, 0.3148], ["O", "2i", 0.36, 0.1806, 0.0469], ["O", "2i", 0.4737, 0.7852, 0.678]], "relaxed_in": "r²SCAN", "starting_structure": "a calculated one from the Materials Project"}, "values": {"stable_charges": null, "transition_levels": null, "formation_energy_with_fermi_level_at_valence_band_top_eV": null, "formation_energy_with_fermi_level_in_mid_gap_eV": null}, "ground_state": {"method": "r²SCAN", "program": "our DFT code", "energy_above_hull_meV_per_atom": 0, "magnetic_order": "none"}, "notes_on_the_results": {"notes": ["Charges from +4 to −2 were calculated, in a supercell of 84 atoms whose images lie 10.4 Å apart. There, at one mean-value k-point, away from Γ, VASP relaxed 26 defect structures with PBEsol, and then, with r²SCAN, the best at each charge that the defect held. A relaxation stops, often at its first step in the second functional, once it is predicted to gain under 4 meV more in the first or 8 meV in the second, and that gain is counted. One that runs out of steps may have up to 50 meV left. The size correction (after Kumagai and Oba) uses a static permittivity of 6.8 to 9.3 by axis. Of three sites it is on the one that is lowest at a charge of 0, by 0.15 and 0.72 eV in PBEsol. Its other charges were started only there, and on another site its levels may differ. Of the eight sites that O has, only three were calculated.", "The band edges are HSE06's, by our DFT code, 5.2 eV apart. Aligned by the mean electrostatic potential, HSE06's valence-band top lies 0.61 eV below r²SCAN's, and its conduction-band bottom 0.30 eV above r²SCAN's, whose gap is 4.26 eV with the supercell's settings. Unless it is said below, a deep level stays put while those edges move, so its depth changes by that edge's shift.", "The defect's levels aren't settled, since at a charge of +4 the whole cell rearranged. Started from the same rearrangement, the perfect supercell gains nothing that matters in PBEsol, so the rearrangement is the defect's own, and reaches too far for this cell.", "The study goes on without counting those runs of the defect, so none of the numbers below is settled. That leaves no calculated state at a charge of +4, though one there may be stable. It may lie far lower, so any formation energy below may be far too high, and any charge beyond those that were calculated is a guess. As the Fermi level rises through the gap, the defect's charge goes from +3 to +2, then 0, then −2. (+3/+2) lies 0.87 eV above the valence-band top and 4.30 eV below the conduction-band bottom. (+2/0) lies 1.17 eV above the valence-band top and 4.00 eV below the conduction-band bottom. It takes more than one electron at once (negative U), and there the charge +1 lies 0.15 eV higher. (0/−2) lies 4.29 eV above the valence-band top and 0.88 eV below the conduction-band bottom. It takes more than one electron at once (negative U), and there the charge −1 lies 0.21 eV higher.", "At a charge of 0, it has 1 Se at 2.14 Å and 1 In at 2.58 Å, where O had 1 Se at 1.68 Å and 1 In at 2.17 Å, and lies 0.5 Å off the site, and one H atom has moved 0.8 Å away from the defect's site. At a charge of +2, it has 1 O at 1.66 Å, where O had 1 Se at 1.68 Å and 1 In at 2.17 Å (of which 1 In is now 2.72 Å away and 1 Se is now 2.38 Å away), and lies 0.5 Å off the site, and one O atom has moved 1.1 Å towards the defect's site. At a charge of −2, it has 3 Se at 2.38 to 2.86 Å and 1 In at 2.49 Å, where O had 1 Se at 1.68 Å and 1 In at 2.17 Å, and lies 1.5 Å off the site, and one H atom has moved 0.8 Å off its site. At a charge of +3, with one unpaired electron and 89% of the atoms' spin on one S and one O, it has 1 O at 1.51 Å, where O had 1 Se at 1.68 Å and 1 In at 2.17 Å (of which 1 In is now 3.34 Å away and 1 Se is now 2.46 Å away), and lies 1.0 Å off the site, and one H atom has moved 2.0 Å away from the defect's site.", "Formation energy, not settled: 3.27 eV with the Fermi level in mid-gap (0.07 eV at the valence-band top and 1.52 eV at the conduction-band bottom), under the conditions of growth that favour the defect most, with chemical potentials, counted from the elements at 0 K, of −2.29 eV for S and −1.27 eV for O, in equilibrium with elemental Se, solid InO(OH) from the Materials Project and solid In(SO₄)(OH) (structure by analogy).", "At a charge of +2 the defect can capture an electron from the conduction-band bottom, which frees 3.85 eV. Its luminescence isn't settled, since its levels aren't, so these numbers are only for information. The atoms then move, by 7.7 amu^½ Å in mass-weighted distance, and give 2.55 eV to phonons, so the emission peaks at 1.30 eV. Of that relaxation, 0.29 eV is the correction for the cell's size, mostly for the ions' polarisation beyond it. The motion and its forces are only those within the cell. By the forces that set off that motion, the phonons' mean energy is 37 meV, and so the Huang–Rhys factor is 69. That makes the band 0.72 eV wide at half its height in the cold, and 0.92 eV at 300 K. The two states' parabolas cross 0.17 eV up, which is the classical barrier to capture without light. Any error in HSE06's gap passes into these energies. This capture is at the level (+2/+1), 1.32 eV above the valence-band top and 3.85 eV below the conduction-band bottom. That isn't among the levels above, since the state at a charge of +1 misses being stable by 0.15 eV where it comes nearest. In that state, with one unpaired electron and 61% of the atoms' spin on one S, it has 1 Se at 2.27 Å, 1 O at 2.66 Å and 1 In at 2.75 Å, where O had 1 Se at 1.68 Å and 1 In at 2.17 Å, and lies 0.6 Å off the site.", "At a charge of +4 at least one starting structure didn't settle, or rearranged the whole cell, and is left out.", "These further numbers aren't settled. A state at a charge of +4 isn't counted, since the whole cell rearranged. If it is counted, then by r²SCAN's own states, at +4, +3, +2, +1, 0, −1 and −2, (+4/+3) lies 0.75 eV above the valence-band top.", "The remaining notes are on the crystal's structure and ground state.", "Learned potentials relaxed some other structures of this formula and put them higher, and DFT didn't calculate them, so one may still be lower."], "on_the_method": {"known_error": "This sort of defect wasn't checked systematically, but donors' levels deeper than 0.1 eV were 0.4 eV from measured ones on average, and anion vacancies' 0.6 eV; formation energies were 0.5 eV off for Schottky and Frenkel pairs, nearly all in halides, and a like calculation of neutral oxygen vacancies was 0.8 eV off."}}, "run_times": {"this_property": ["Our DFT code, r²SCAN single point (28 atoms, 32 k-points): 9 s on 16 vCPUs (AMD EPYC).", "Our DFT code, HSE06 single point (28 atoms, 18 k-points): 1.7 min on 16 vCPUs (AMD EPYC).", "Our DFT code, r²SCAN single point with band energies (28 atoms, 60 k-points, bands at 4 k-points): 10 s on 16 vCPUs (AMD EPYC).", "Our DFT code, r²SCAN DFPT Γ-point phonons, permittivity and Born charges with their ground state (28 atoms, 32 k-points, further k-points of its own for the field's response): 90 s on 16 vCPUs (AMD EPYC).", "pydefect, finite-size charge corrections, 31 runs: 2 to 3 s each on 4 vCPUs, summing to 69 s.", "Its runs, timed or not, include those on the perfect crystal, and any on an element, but not those behind its hull of competing phases."]}}